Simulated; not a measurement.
{"formula": "CsZnGaBr4", "space_group": "P2_1/m", "property": "orbital make-up of the electronic states", "method": {"name": "r²SCAN+rVV10, with Löwdin's projections of the states", "program": "our DFT code", "known_error": "In our tests on 61 crystals, our DFT code and VASP agreed within 0.05 eV on a centre and 1 point on a share nine times in ten, but another choice of orbitals often changes a share by 10 to 60% of itself, and typically moves a centre by 0.1 eV, or by 0.3 for an early metal's d and 0.7 for a metal's p."}, "notes": ["Our DFT code projects the states on free atoms' orbitals, made orthogonal by Löwdin's method, and our own script averages over energy, so counts and shares are approximate.", "A shell's centre is the mean energy of the middle 80% of its filled states, over all its element's atoms, and its marks are the means around their 10% and 90% points. Its count includes its share of the bonds, so a formally empty shell has one too.", "In our tests against measurement (in arXiv:1505.05245 and arXiv:2007.11150), r²SCAN put the d states of Zn and Cd 1.6 to 3.2 eV too high.", "Energies are from the valence-band top, and states are counted down to −17 eV. A shell may have gaps between its marks, so its centre is a mean and needn't be a level. Weight in a distant band can pull a mark far out, and the centre too.", "The shares of the highest filled and the lowest empty state are means over any states that are degenerate with them. Those within 0.3 eV can differ, since a flatter band nearby can outweigh that state.", "The rest of the states lies in shells that aren't named, such as most elements' outer s, or in no orbital, as between the atoms. Most metals' empty p shells aren't projected on, so their neighbours' counts and shares take in part of that weight.", "The empty d shell of Cs isn't projected on, so the other atoms' shares take in part of that weight.", "These states are calculated without spin–orbit coupling, which would split Br 4p and Cs 5p.", "The remaining notes are on the crystal's structure and ground state.", "The gap of a halide in r²SCAN+rVV10 is typically 25 to 35% too narrow, by our tests."], "caution": "The crystal's structure or ground state is in some doubt; see the notes after the results.", "values": {"filled_shells": {"Cs 5p": {"electrons_per_atom": 6.0, "centre_eV": -7.52, "lower_mark_eV": -7.6, "upper_mark_eV": -7.3}, "Zn 3d": {"electrons_per_atom": 10.0, "centre_eV": -6.25, "lower_mark_eV": -6.4, "upper_mark_eV": -5.6}, "Ga 4s": {"electrons_per_atom": 1.9, "centre_eV": -2.95, "lower_mark_eV": -5.1, "upper_mark_eV": -0.3}, "Ga 4p": {"electrons_per_atom": 0.9, "centre_eV": null, "lower_mark_eV": null, "upper_mark_eV": -1.0}, "Br 4p": {"electrons_per_atom": 5.6, "centre_eV": -2.14, "lower_mark_eV": -4.3, "upper_mark_eV": -1.0}}, "shares_within_0.3_eV_of_the_valence_band_top_percent": {"Br 4p": 55, "Ga 4s": 39, "Ga 4p": 5, "the rest": 1}, "shares_within_0.3_eV_of_the_conduction_band_bottom_percent": {"Ga 4p": 76, "Br 4p": 11, "Ga 4s": 1, "the rest": 13}, "shares_of_the_highest_filled_state_percent": {"Br 4p": 57, "Ga 4s": 38, "Ga 4p": 4, "the rest": 1}, "shares_of_the_lowest_empty_state_percent": {"Ga 4p": 80, "Br 4p": 9, "the rest": 10}}, "structure": {"cell": {"a": 6.336, "b": 7.485, "c": 10.572, "beta": 115.05}, "sites": [["Cs", "2e", 0.1864, 0.25, 0.4144], ["Zn", "2e", 0.6782, 0.25, 0.8004], ["Ga", "2e", 0.3493, 0.25, 1.013], ["Br", "2e", 0.8568, 0.25, 0.6425], ["Br", "2e", 0.9186, 0.25, 0.0471], ["Br", "4f", 0.5628, 0.0147, 0.2537]], "relaxed_in": "r²SCAN+rVV10", "starting_structure": "a calculated one from the Alexandria database"}, "ground_state": {"method": "r²SCAN+rVV10", "program": "our DFT code", "energy_above_hull_meV_per_atom": 53, "magnetic_order": "none"}, "notes_on_the_results": {"notes": ["Part of Ga 4p lies far down, among the s bands, which pull its lower mark down to −14.7 eV, and can pull its centre too, which comes out at −4.26 eV, so neither is given as a value.", "The highest energy at which Cs 5p holds most of the states is −7.40 eV, and the next band begins 1.00 eV above that.", "The remaining notes are on the crystal's structure and ground state.", "The crystal's relaxation moved far from the starting structure."]}, "run_times": {"this_property": ["Our DFT code, r²SCAN+rVV10 single point with density of states (14 atoms, 48 k-points, 432-point k-mesh for the density of states): 65 s on 16 vCPUs (Intel Xeon)."]}}